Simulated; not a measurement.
{"formula": "HfSe2", "space_group": "P-3m1", "property": "point defect", "of": {"defect": "interstitial Li"}, "method": {"name": "HSE06 supercell at one k-point, with the atoms relaxed from where r²SCAN+rVV10 left them after a search in PBEsol, and corrected for its size, with r²SCAN+rVV10's changes of energy in a larger supercell of 108 atoms", "program": "VASP 6.6.1, with our DFT code for the band gap and the permittivities, and pydefect 0.10.1 for the correction", "known_error": "This sort of defect wasn't checked systematically, but donors' levels deeper than 0.1 eV were 0.3 eV from measured ones on average, and anion vacancies' 0.5 eV; those tests had no larger supercell and no relaxation in the hybrid."}, "notes": ["Charges from +1 to −1 were calculated, in a supercell of 54 atoms whose images lie 11.3 Å apart. There, at one mean-value k-point, away from Γ, VASP relaxed seven defect structures with PBEsol, and then, with r²SCAN+rVV10, the best at each charge that the defect held. A relaxation stops, often at its first step in the second functional, once it is predicted to gain under 4 meV more in the first or 8 meV in the second, and that gain is counted. One that runs out of steps may have up to 50 meV left. The size correction (after Kumagai and Oba) uses a static permittivity of 6 to 44 by axis.", "Only the nearest neighbours are listed, so longer bonds may be left out.", "A shallow level's depth isn't the hybrid's own, since the model takes its mass and permittivity from the study in r²SCAN.", "The remaining notes are on the crystal's structure and ground state.", "With spin–orbit coupling a gap in r²SCAN+rVV10 is usually too narrow, so it needn't be nearer the real one than the gap without."], "caution": "Some of these results are doubtful; see the notes after them.", "values": {"host_band_gap_eV": 1.17, "stable_charges": [1, 0], "transition_levels": [{"charges": "+1/0", "above_valence_band_eV": 1.16, "below_conduction_band_eV": 0.01, "kind": "shallow donor"}]}, "structure": {"cell": {"a": 3.752, "c": 6.207}, "sites": [["Hf", "1a", 0, 0, 0], ["Se", "2d", "1/3", "2/3", 0.2511]], "relaxed_in": "r²SCAN+rVV10", "starting_structure": "a calculated one from the Materials Project"}, "ground_state": {"method": "r²SCAN+rVV10", "program": "our DFT code", "energy_above_hull_meV_per_atom": 0, "magnetic_order": "none"}, "notes_on_the_results": {"notes": ["VASP then relaxed the perfect cell and two of the defect's structures in HSE06, on the same lattice but without dispersion forces. The perfect cell's atoms moved by up to 0.01 Å, which gained 0.02 eV, and the defect's structures were given the same moves beforehand. The valence-band top is the perfect cell's highest level, moved by r²SCAN's step from its k-point to the true top. The gap of 1.17 eV is HSE06's by our DFT code on r²SCAN's structure, plus the 0.01 eV by which relaxing widened it at the cell's k-point. These values leave out spin–orbit coupling, which narrows the ground state's gap by 0.18 eV.", "With r²SCAN+rVV10, VASP also relaxed the states that are stable or nearly so in a larger supercell, of 108 atoms whose images lie 14.4 Å apart, and corrected them likewise. That changed their energies by +0.06 eV at +1. HSE06 wasn't run in that cell, and its energies at those charges are given the same changes.", "As the Fermi level rises through the gap, the defect's charge goes from +1 to 0. (+1/0) is shallow: no deeper state of its electron was found, and a hydrogen-like model with a calculated band mass of 0.5 free-electron masses binds it by roughly 0.013 eV. No negative state was found to be stable in the gap.", "Counting from the valence-band top, the study from r²SCAN+rVV10's energies, in HSE06's gap of 1.16 eV on r²SCAN's structure, has (+1/0) shallow, about 0.013 eV from the conduction-band bottom by a hydrogen-like model.", "At a charge of +1, it has 6 Se at 2.66 to 2.70 Å.", "In HSE06 some of the charge is in a band at a charge of 0, so that state is left out.", "The defect's own relaxation in HSE06 gained 0.00 eV at +1.", "These further numbers aren't settled. A state at a charge of 0 isn't counted, since some of the charge is in a band. If it is counted, then by HSE06's own states, at +1 and 0, (+1/0) lies 0.14 eV inside the conduction band. The energy of so spread an electron depends on the cell. At its one k-point, the perfect crystal's lowest empty level lies 0.34 eV above the conduction-band bottom, and the electron gains up to 0.10 eV by exchange with itself.", "The remaining notes are on the crystal's structure and ground state.", "At its size, the gap in r²SCAN+rVV10 is typically 20 to 40% too narrow, by our tests, and can be under half the real one."]}, "run_times": {"this_property": ["Our DFT code, r²SCAN single point, 2 runs (3 atoms): 5 s (144 k-points) and 8 s (600 k-points) on 4 vCPUs (AMD EPYC).", "Our DFT code, r²SCAN single point with band energies, 4 runs (3 atoms): from 5 s (320 k-points, bands at 15 k-points) to 7 s (320 k-points, bands at 207 k-points) on 4 vCPUs (AMD EPYC), summing to 23 s.", "Our DFT code, HSE06 single point with band energies (3 atoms, 243 k-points, bands at 4 k-points): 40 s on 16 vCPUs (AMD EPYC).", "Our DFT code, r²SCAN DFPT Γ-point phonons, permittivity and Born charges with their ground state (3 atoms, 243 k-points, 1,125-point k-mesh for the density and further k-points of its own for the field's response): 58 s on 4 vCPUs (AMD EPYC).", "pydefect, finite-size charge corrections, 9 runs: 2 to 3 s each on 4 vCPUs, summing to 20 s.", "Its runs, timed or not, include those on the perfect crystal, and the semilocal search for the defect's structures."]}}